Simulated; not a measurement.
{"formula": "Ba3In2Sb4", "space_group": "Pnnm", "property": "electric field gradients and quadrupole couplings", "method": {"name": "r²SCAN+rVV10", "program": "dft", "known_error": "In our tests on 74 crystals, 83 quadrupole couplings of various elements lay typically 10% from the measured ones, and within 25% four times in five, though small ones can be far off."}, "notes": ["The gradients are for atoms at rest. Vzz is the tensor's principal value of largest size. A coupling is the size of eQVzz/h, for the isotope's tabulated quadrupole moment Q (Stone, IAEA, INDC(NDS)-0833, 2021). A site's number counts its element's sites in the structure's order.", "Spin–orbit coupling is left out, which can move the gradients at and beside In and Sb. In our tests it moved some heavy elements' by next to nothing, and Bi's in Bi₂Se₃ by over half.", "The remaining notes are on the crystal's structure and ground state.", "The ground state's two gaps alone don't show whether spin–orbit coupling has inverted the bands.", "With spin–orbit coupling a gap in r²SCAN+rVV10 is usually too narrow, unless the bands are inverted, so it needn't be nearer the real one than the gap without."], "caution": "The crystal's structure or ground state is in some doubt; see the notes after the results.", "values": {"sites": {"Ba1": {"Vzz_1e21_V_per_m2": -4.72, "asymmetry": 0.25, "isotope": "137Ba", "quadrupole_coupling_size_MHz": 27.0, "highest_NQR_line_MHz": 13.6}, "Ba2": {"Vzz_1e21_V_per_m2": 4.21, "asymmetry": 0.36, "isotope": "137Ba", "quadrupole_coupling_size_MHz": 24.0, "highest_NQR_line_MHz": 12.3}, "In": {"Vzz_1e21_V_per_m2": -3.83, "asymmetry": 0.65, "isotope": "115In", "quadrupole_coupling_size_MHz": 71.5, "highest_NQR_line_MHz": 11.5}, "Sb1": {"Vzz_1e21_V_per_m2": -30.5, "asymmetry": 0.35, "Vzz_axis": "along c", "isotope": "121Sb", "quadrupole_coupling_size_MHz": 401, "highest_NQR_line_MHz": 118}, "Sb2": {"Vzz_1e21_V_per_m2": -24.4, "asymmetry": 0.75, "Vzz_axis": "at 87° to its shortest bond (to In)", "isotope": "121Sb", "quadrupole_coupling_size_MHz": 321, "highest_NQR_line_MHz": 88.3}}}, "structure": {"cell": {"a": 7.653, "b": 18.324, "c": 4.843}, "sites": [["Ba", "2a", 0, 0, 0], ["Ba", "4g", 0.3007, 0.1989, 0], ["In", "4g", 0.1402, 0.4138, 0], ["Sb", "4g", 0.2292, 0.5666, 0], ["Sb", "4g", 0.2367, 0.8352, 0]], "relaxed_in": "r²SCAN+rVV10", "starting_structure": "a calculated one from the Alexandria database"}, "ground_state": {"method": "r²SCAN+rVV10", "program": "dft", "energy_above_hull_meV_per_atom": 11, "magnetic_order": "none"}, "notes_on_the_results": {"notes": ["By Löwdin's projections, Sb1's p orbital along the axis of Vzz holds 1.45 electrons, and the two across it 1.15 each on average; Sb2's p orbital along the axis of Vzz holds 1.43 electrons, and the two across it 1.17 each on average. These counts move charge from anions to cations, so they compare only between sites with like neighbours, and to about 0.03 electron. In our tests such counts followed large changes of a gradient, but not always those of about 10%.", "The remaining notes are on the crystal's structure and ground state.", "In r²SCAN+rVV10, a gap as narrow as this crystal's is often half the real one, or less."]}, "run_times": {"this_property": ["r²SCAN+rVV10 single point with electric field gradients (18 atoms, 64 k-points): 20 s on 16 vCPUs (AMD EPYC).", "r²SCAN+rVV10 single point (18 atoms, 64 k-points): 30 s on 16 vCPUs (AMD EPYC).", "Together these used 13 vCPU-minutes."]}}